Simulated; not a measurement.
{"series": "Ti(C2H4)I3*, on the clean faces of conductors", "what_changes": "the face", "about": "These values are gathered from the members' own records, and the series may have further members that aren't given here. A pair of members is compared in the methods that have both. The methods disagree on it if two put it in opposite orders, each by more than any stated margin, and it's otherwise too close to tell if one is within that margin. Signs are counted likewise. A percentage is null where the mean size is within the margin. Agreement between methods doesn't show that they're right.", "quantities": [{"quantity": "the energy of Ti(solid) + 2 CH4(g) + 3 HI(g) → Ti(C2H4)I3* + 3.5 H2(g), in eV", "methods_and_checks": ["Plane-wave PAW DFT. rev-vdW-DF2 made the structures and vibrations, from starts that learned potentials proposed, and r²SCAN+rVV10, optB88-vdW and RPBE are single points on those structures. optB88-vdW is close kin to rev-vdW-DF2, so their agreement shows little, and RPBE has no dispersion, so it binds large fragments too weakly. A star marks what is adsorbed. Each fragment is alone in its cell on a clean face, where a film that grows is crowded and rough. Energies are electronic, with no zero-point energy unless they say so. Against 9 binding energies of H, O and small molecules on Ru, Rh and Ir, derived from measurements, the mean absolute error was 0.33 eV (29% of the mean size) in rev-vdW-DF2, 0.49 (43%) in r²SCAN+rVV10, 0.33 (29%) in optB88-vdW and 0.29 (25%) in RPBE. In rev-vdW-DF2, all of them were too strong. RPBE's error is mostly that of NH₃ and two alkanes, which it binds too weakly or not at all. In rev-vdW-DF2, 7 differences between them of over 0.2 eV (0.61 on average) were 25% off, and 100% had the right sign. So rev-vdW-DF2 missed our pass mark (0.2 eV and 25%, with differences under 50% off and 85% right in sign). Trends between faces are barely tested. No measured case had a halogen, a precursor or a large ligand, or was on Mo or a compound. In all 26 whole reactions that were checked against tabulated enthalpies (of metal halides, carbonyls and RuO₄), all four methods put the way from the gaseous precursor to the film too far uphill, by a mean 1.6 to 1.9 eV a molecule (47% to 57% of the mean size). Their spread doesn't show this error, and how it's shared among the steps is unknown."], "members": [{"member": "Al₃Ti(110)", "note": "It has a moment in r²SCAN+rVV10 that differs from rev-vdW-DF2's by over 2 μB, so that energy may include the slab's own magnetism. In DFT 1 of its 5 starts didn't stay whole, and the lowest of those became Ti(C2H4)I2* + I*, so this minimum may be a high and short-lived one, whose energy is no guide to how strongly the face binds it.", "rev-vdW-DF2": -3.8, "r²SCAN+rVV10": -4.02, "optB88-vdW": -4.02, "RPBE": -1.95}, {"member": "γ-TiAl(110)", "note": "In DFT 1 of its 4 starts didn't stay whole, and the lowest of those became Ti(C2H4)I2* + I*, so this minimum may be a high and short-lived one, whose energy is no guide to how strongly the face binds it.", "rev-vdW-DF2": -3.75, "r²SCAN+rVV10": -3.93, "optB88-vdW": -3.99, "RPBE": -1.96}], "agreement": {"margin": 0.05, "all methods but RPBE": {"on_each_member's_sign": {"agree": 2, "disagree": 0}, "on_each_pair's_order": {"agree": 0, "disagree": 0, "too_close_to_tell": 1}}, "all methods": {"on_each_member's_sign": {"agree": 2, "disagree": 0}, "on_each_pair's_order": {"agree": 0, "disagree": 0, "too_close_to_tell": 1}}, "r²SCAN+rVV10 against rev-vdW-DF2": {"on_each_member's_sign": {"agree": 2, "disagree": 0}, "on_each_pair's_order": {"agree": 0, "disagree": 0, "too_close_to_tell": 1}, "mean_difference": -0.2, "mean_absolute_difference_as_percent_of_the_mean_size": 5.3, "mean_absolute_difference_in_changes_between_members_as_percent_of_their_mean_size": null}, "optB88-vdW against rev-vdW-DF2": {"on_each_member's_sign": {"agree": 2, "disagree": 0}, "on_each_pair's_order": {"agree": 0, "disagree": 0, "too_close_to_tell": 1}, "mean_difference": -0.23, "mean_absolute_difference_as_percent_of_the_mean_size": 6.1, "mean_absolute_difference_in_changes_between_members_as_percent_of_their_mean_size": null}, "RPBE against rev-vdW-DF2": {"on_each_member's_sign": {"agree": 2, "disagree": 0}, "on_each_pair's_order": {"agree": 0, "disagree": 0, "too_close_to_tell": 1}, "mean_difference": 1.82, "mean_absolute_difference_as_percent_of_the_mean_size": 48.2, "mean_absolute_difference_in_changes_between_members_as_percent_of_their_mean_size": null}}}]}